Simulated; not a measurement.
{"material": "amorphous As₂₃Ge₁₁Se₆₆", "nominal_atomic_percent": {"As": 23.0, "Ge": 11.0, "Se": 66.0}, "how_its_cells_were_made": "A learned potential (a NEP) cooled 6 melts of about 100 atoms (starting temperature 1200 K) at 0.7 K/ps, under 0.3 GPa, and another, PET-MAD, annealed them. VASP, in r²SCAN+rVV10 without spin, then relaxed each glass's atoms and volume at 0 K. The melts were cooled under a load, which was chosen to bring six trial glasses near their measured densities. So fast a quench leaves more disorder than a real glass has, and the composition may really crystallise or unmix.", "cell": "Number 3 of 6. One cell's values scatter about the glass's.", "atoms_in_the_cell": {"As": 22, "Ge": 11, "Se": 64}, "structure": {"method": "A learned potential's quench, last relaxed in r²SCAN+rVV10 by our DFT code.", "cubic_cell_side_angstrom": 14.215, "positions_angstrom": {"As": [[11.95, 0.49, 6.21], [6.25, 7.02, 0.65], [3.14, 5.62, 9.76], [6.98, 4.99, 3.47], [2.0, 3.55, 4.74], [13.64, 13.71, 13.22], [5.9, 1.78, 4.46], [1.07, 13.51, 2.1], [3.31, 13.47, 4.74], [0.13, 6.51, 5.47], [11.85, 5.36, 0.26], [9.05, 10.19, 9.03], [0.96, 7.23, 14.06], [9.77, 8.31, 5.23], [13.11, 10.15, 5.96], [9.08, 0.06, 4.52], [2.05, 2.22, 10.36], [8.96, 2.53, 10.49], [9.48, 4.98, 6.81], [5.94, 3.89, 11.08], [0.91, 13.13, 10.13], [2.22, 4.26, 2.3]], "Ge": [[5.13, 3.53, 0.31], [7.38, 13.0, 0.98], [1.11, 10.08, 1.26], [1.28, 10.27, 11.88], [9.77, 13.97, 12.88], [6.32, 11.41, 3.48], [0.09, 5.01, 10.34], [13.16, 4.24, 2.94], [4.65, 10.57, 5.98], [6.51, 10.29, 12.92], [12.54, 10.94, 9.27]], "Se": [[6.29, 12.6, 13.09], [10.56, 8.13, 1.61], [11.69, 4.07, 12.43], [13.81, 3.37, 5.07], [8.94, 0.54, 0.79], [5.8, 9.67, 10.76], [5.1, 9.13, 0.24], [12.19, 9.01, 7.88], [5.45, 6.94, 6.97], [14.02, 2.8, 9.56], [13.12, 10.36, 11.51], [13.71, 6.53, 3.11], [1.93, 11.56, 13.81], [4.24, 8.88, 7.59], [2.82, 11.96, 6.57], [13.48, 8.93, 0.26], [4.49, 9.92, 3.71], [7.92, 1.75, 5.8], [6.82, 11.59, 5.8], [2.43, 5.87, 5.38], [10.44, 12.0, 9.74], [0.74, 11.35, 3.19], [2.4, 8.13, 1.62], [2.35, 0.31, 8.87], [1.99, 4.81, 11.8], [10.19, 13.04, 6.31], [8.18, 0.36, 11.23], [6.83, 2.53, 9.3], [2.5, 11.3, 10.17], [13.06, 14.0, 1.4], [8.15, 4.2, 12.05], [5.35, 4.06, 5.03], [4.55, 5.71, 13.73], [5.4, 6.69, 2.87], [10.65, 1.66, 7.92], [11.1, 1.32, 4.12], [11.01, 6.24, 5.46], [5.57, 13.44, 2.45], [8.19, 11.03, 2.05], [7.24, 3.67, 1.44], [5.08, 2.16, 12.59], [4.42, 0.85, 6.14], [1.17, 0.32, 4.33], [13.82, 12.54, 8.12], [1.05, 6.46, 8.76], [6.76, 6.36, 8.82], [12.36, 6.01, 11.24], [6.98, 11.34, 9.65], [11.75, 0.86, 12.32], [9.88, 6.7, 14.09], [9.01, 9.78, 12.94], [10.3, 11.67, 13.59], [1.22, 0.92, 12.85], [0.3, 3.26, 1.27], [11.0, 3.92, 1.99], [0.83, 8.82, 5.43], [11.47, 9.65, 4.23], [8.68, 7.97, 3.08], [3.67, 2.4, 1.79], [2.01, 8.05, 12.04], [9.01, 6.81, 8.38], [3.5, 3.52, 8.7], [11.38, 3.89, 7.81], [9.39, 8.64, 10.88]]}}, "density": {"method": "The volume that VASP's r²SCAN+rVV10 gave after the learned potential's quench.", "known_error": "It was about 4% under the measured density in 32 chalcogenide glasses and films.", "g_per_cm3": 4.34}, "thermal_conductivity": {"method": "Calculated by the harmonic theory of Allen and Feldman, in r²SCAN+rVV10 without spin, by our plane-wave PAW DFT code. That relaxed the cell's atoms again at its volume, to 0.003 eV/Å, and found its force constants by perturbation theory, at 300 eV and Γ. They were interpolated to 4×4×4 wavevectors, with the long-ranged forces of the Born charges. A mode's diffusivity sums its couplings to the others by the heat flux, and we gave that sum's delta function a Gaussian's standard deviation of 0.39 meV, which is four spacings of the lower half of the modes. The modes have Bose–Einstein statistics, and the structure is frozen at every temperature. Anharmonicity, the long free paths of sound waves, any electrons' heat and a film's interfaces are left out.", "known_error": "It usually reads low, and it failed its check on changes. For about 35 chalcogenide glasses and films at room temperature, it gave a median of about 0.75 of the measured value, and 0.6 to 1.15 for eight in ten. Most bulk selenides read about 0.7, as did Ge₂Sb₂Te₅, the best-measured film, while one laboratory's films and two Te-rich glasses mostly read high. It followed the changes among bulk Ge–Ga–Se glasses, but among like tellurides it did worse than assuming none. Other temperatures are unchecked, and many such glasses soften or crystallise below 600 K.", "at_300_k_w_per_m_k": 0.14, "along_x_y_and_z_at_300_k_w_per_m_k": [0.125, 0.161, 0.133], "by_temperature_w_per_m_k": {"100 K": 0.125, "150 K": 0.133, "200 K": 0.137, "250 K": 0.139, "300 K": 0.14, "400 K": 0.141, "500 K": 0.141, "600 K": 0.142}}, "dielectric_response": {"method": "Perturbation theory in r²SCAN+rVV10 by our DFT code, on one shifted k-point, with the ions' part from the harmonic modes at Γ. One soft mode can dominate that part in a cell.", "known_error": "These weren't checked against measurements, and defect levels in a quenched cell's gap can inflate them. In 99 chalcogenide cells the electronic constant was a median 6% above that of a method in VASP, and the static one 9%. In this cell, the program warned that the k-points may be too few for this response.", "electronic_dielectric_constant": 7.75, "static_dielectric_constant": 11.4, "mean_born_charges_e": {"As": 1.81, "Ge": 2.36, "Se": -1.03}}, "run_times": ["r²SCAN+rVV10 relaxation, perturbation theory with a field and Allen–Feldman sums in our DFT code (97 atoms): 937 s on 16 vCPUs (AMD EPYC)."]}